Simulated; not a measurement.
{"formula": "Mg8Ga3Sn2", "space_group": "Cmmm", "property": "electric field gradients and quadrupole couplings", "method": {"name": "r²SCAN", "program": "dft", "known_error": "In our tests on 74 crystals, 83 quadrupole couplings of various elements lay typically 10% from the measured ones, and within 25% four times in five, though small ones can be far off."}, "notes": ["The gradients are for atoms at rest. Vzz is the tensor's principal value of largest size. A coupling is the size of eQVzz/h, for the isotope's tabulated quadrupole moment Q (Stone, IAEA, INDC(NDS)-0833, 2021). A site's number counts its element's sites in the structure's order.", "Spin–orbit coupling is left out, which can move the gradients at and beside Sn. In our tests it moved some heavy elements' by next to nothing, and Bi's in Bi₂Se₃ by over half."], "caution": "Some of these results are doubtful; see the notes after them.", "structure": {"cell": {"a": 9.387, "b": 13.598, "c": 4.677}, "sites": [["Mg", "4i", 0, 0.1176, 0], ["Mg", "4i", 0, 0.3748, 0], ["Mg", "8q", 0.2471, 0.1214, 0.5], ["Ga", "2c", 0.5, 0, 0.5], ["Ga", "4g", 0.2501, 0, 0], ["Sn", "4j", 0, 0.2473, 0.5]], "relaxed_in": "r²SCAN", "starting_structure": "a calculated one from the Alexandria database"}, "values": {"sites": {"Mg1": {"Vzz_1e21_V_per_m2": 0.05, "asymmetry": 0.66, "isotope": "25Mg", "quadrupole_coupling_size_MHz": 0.229, "highest_NQR_line_MHz": 0.064}, "Mg2": {"Vzz_1e21_V_per_m2": -0.4, "asymmetry": 0.66, "isotope": "25Mg", "quadrupole_coupling_size_MHz": 1.92, "highest_NQR_line_MHz": 0.537}, "Mg3": {"Vzz_1e21_V_per_m2": -0.47, "asymmetry": 0.23, "isotope": "25Mg", "quadrupole_coupling_size_MHz": 2.27, "highest_NQR_line_MHz": 0.673}, "Ga1": {"Vzz_1e21_V_per_m2": 3.07, "asymmetry": 0.37, "Vzz_axis": "along b", "isotope": "69Ga", "quadrupole_coupling_size_MHz": 12.7, "highest_NQR_line_MHz": 6.5}, "Ga2": {"Vzz_1e21_V_per_m2": -5.04, "asymmetry": 0.09, "Vzz_axis": "along b", "isotope": "69Ga", "quadrupole_coupling_size_MHz": 20.8, "highest_NQR_line_MHz": 10.4}, "Sn": {"Vzz_1e21_V_per_m2": 8.58, "asymmetry": 0.13}}}, "ground_state": {"method": "r²SCAN", "program": "dft", "energy_above_hull_meV_per_atom": 68, "magnetic_order": "none"}, "notes_on_the_results": {"notes": ["By Löwdin's projections, Ga1's p orbital along the axis of Vzz holds 0.81 electrons, and the two across it 0.87 each on average; Ga2's p orbital along the axis of Vzz holds 1.38 electrons, and the two across it 1.12 each on average. These counts move charge from anions to cations, so they compare only between sites with like neighbours, and to about 0.03 electron. In our tests such counts followed large changes of a gradient, but not always those of about 10%.", "At Mg1, Mg2, Mg3 and Sn, a coarser mesh of k-points may change the gradient by up to a quarter, or by 0.04 × 10²¹ V/m² where it is small."]}, "run_times": {"this_property": ["r²SCAN single point with electric field gradients, 2 runs (13 atoms): 7 s (288 k-points) and 11 s (600 k-points) on 16 vCPUs (AMD EPYC).", "r²SCAN single point (13 atoms, 288 k-points): 16 s on 16 vCPUs (AMD EPYC).", "Together these used 9.1 vCPU-minutes."]}}